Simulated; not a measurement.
{"formula": "YNi2Ge2", "space_group": "P4/nmm", "property": "orbital make-up of the electronic states", "method": {"name": "r²SCAN, with Löwdin's projections of the states", "program": "our DFT code", "known_error": "In our tests on 61 crystals, our DFT code and VASP agreed within 0.05 eV on a centre and 1 point on a share nine times in ten, but another choice of orbitals often changes a share by 10 to 60% of itself, and typically moves a centre by 0.1 eV, or by 0.3 for an early metal's d and 0.7 for a metal's p."}, "notes": ["Our DFT code projects the states on free atoms' orbitals, made orthogonal by Löwdin's method, and our own script averages over energy, so counts and shares are approximate.", "A shell's centre is the mean energy of the middle 80% of its filled states, over all its element's atoms, and its marks are the means around their 10% and 90% points. Its count includes its share of the bonds, so a formally empty shell has one too.", "Energies are from the Fermi level, and states are counted down to −12 eV, or −17 for Y 4d, Ge 4s and Ge 4p. A shell may have gaps between its marks, so its centre is a mean and needn't be a level. Weight in a distant band can pull a mark far out, and the centre too.", "Densities of states are of both spins, and are converged to about 5%, except beside narrow peaks and in dips. Those at the Fermi level are averaged over about 0.1 eV, so beside a steep edge they take in its tail.", "The rest of the states lies in shells that aren't named, such as most elements' outer s, or in no orbital, as between the atoms. Most metals' empty p shells aren't projected on, so their neighbours' counts and shares take in part of that weight.", "The d shell of Y is wide enough to take in part of the neighbours' states, so its weight in the filled states and at the Fermi level can be too high."], "caution": "The crystal's structure or ground state is in some doubt; see the notes after the results.", "structure": {"origin_choice": 2, "cell": {"a": 4.047, "c": 9.609}, "sites": [["Y", "2c", 0.25, 0.25, 0.2484], ["Ni", "2a", 0.75, 0.25, 0], ["Ni", "2c", 0.25, 0.25, 0.6261], ["Ge", "2b", 0.75, 0.25, 0.5], ["Ge", "2c", 0.25, 0.25, 0.8699]], "relaxed_in": "r²SCAN", "starting_structure": "a calculated one from the Alexandria database"}, "values": {"filled_shells": {"Y 4d": {"electrons_per_atom": 2.2, "centre_eV": -2.84, "lower_mark_eV": -8.3, "upper_mark_eV": -0.4}, "Ni 3d": {"electrons_per_atom": 8.9, "centre_eV": -2.18, "lower_mark_eV": -3.7, "upper_mark_eV": -1.0}, "Ge 4s": {"electrons_per_atom": 1.4, "centre_eV": -9.27, "lower_mark_eV": -11.3, "upper_mark_eV": -4.7}, "Ge 4p": {"electrons_per_atom": 3.1, "centre_eV": -3.6, "lower_mark_eV": -6.6, "upper_mark_eV": -0.9}}, "states_at_the_fermi_level_per_eV_per_atom": 0.53, "mean_states_per_eV_per_atom_in_ranges_from_the_fermi_level": {"−1.5 to 0 eV": 0.74, "−0.3 to 0 eV": 0.58, "0 to 0.3 eV": 0.46, "0 to 1.5 eV": 0.36}, "shares_at_the_fermi_level_percent": {"Ni 3d": 45, "Ge 4p": 24, "Y 4d": 23, "Ge 4s": 2, "the rest": 5}, "states_at_the_fermi_level_per_eV_per_atom_of_its_element": {"Y 4d": 0.62, "Ni 3d": 0.59, "Ge 4s": 0.031, "Ge 4p": 0.32}}, "ground_state": {"method": "r²SCAN", "program": "our DFT code", "energy_above_hull_meV_per_atom": 6, "magnetic_order": "none"}, "notes_on_the_results": {"notes": ["Within 1.5 eV of the Fermi level the density of states, per eV and atom and averaged over about 0.1 eV, is highest (1.48) at the lower end of that range. Within 1.5 eV of the Fermi level it is lowest (0.21) at +1.45 eV.", "The remaining notes are on the crystal's structure and ground state.", "The crystal lies 6 meV per atom above another structure of this formula, one from the Materials Project in space group I4/mmm."]}, "run_times": {"this_property": ["Our DFT code, r²SCAN single point with density of states (10 atoms, 324 k-points, 1,792-point k-mesh for the density of states): 17 s on 16 vCPUs (AMD EPYC)."]}}